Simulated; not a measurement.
{"film": "Rh", "face": "Rh(111)", "precursor": "Rh(C2H4)2Cp", "co_reactants": ["HI", "H2"], "abbreviations": {"CpH": "cyclopentadiene, C5H6", "Cp": "cyclopentadienyl, C5H5"}, "about": "A calculated cycle of thermal atomic layer deposition (ALD), in growth on one face of the film itself, so it says nothing of nucleation on another material. Its values are calculated, and use a measurement only where they say so. The precursor and the process may never have been tried, and volatility wasn't calculated. * marks an adsorbed species, (g) a gas and (s) a solid. Formulas show which atoms are joined, and no multiple bonds.", "caveat": "In rev-vdW-DF2's tests of this slab with Cl, CO and an adatom, a finer k-mesh than the energies' moved an energy of adsorption by up to 0.01 eV (0.6%), a wider cell (where the site was the same) by 0.04 eV (2.1%), and more held layers by 0.06 eV (3.0%), where the percentages are of those energies' mean size. The clean slab has no moment in rev-vdW-DF2, but r²SCAN+rVV10 has a magnetic state that is 3 meV an atom lower, which isn't used.", "series": ["Thermal ALD on Rh(111) with HI and then H2, in which the metal's precursor changes", "Thermal ALD on Rh(111) from Rh(C2H4)2Cp, in which the co-reactant changes", "Thermal ALD from Rh(C2H4)2Cp and HI and then H2, in which the film or its face changes"], "conditions": "Rh(C2H4)2Cp at 10 Pa for 2 s, then HI at 100 Pa for 10 s, then H2 at 100 Pa for 10 s, each followed by 5 s in vacuum.", "method": {"slab": "The slab was cut from the crystal at rev-vdW-DF2's lattice (a = 3.811 Å), and is 6.6 Å thick, with its lowest 50% of atoms held.", "dft": "Plane-wave PAW DFT in our DFT code. Each adsorbed fragment and each step was calculated alone on a slab about 11 to 14 Å wide. Learned potentials proposed poses and paths, and rev-vdW-DF2 gave the structures and the adsorbates' harmonic vibrations. r²SCAN+rVV10, optB88-vdW and RPBE are single points on those. optB88-vdW is close kin to rev-vdW-DF2, so their agreement shows little. RPBE has no dispersion, and can leave a molecule unbound on those structures, which acts as a false barrier to its landing, so its kinetics means little for bulky precursors.", "network": "The steps were listed by rule: the loss of each ligand, the scissions of small fragments, chosen transfers of H and of ligands, and the ways to volatile products. A step outside that list may be faster. A metal complex or silane that any of our cycles doses is taken only in the pose in which it lands, even where a step makes it on the face. Some have a form that is lower by 0.2 to about 2 eV, so such a step can be far too slow. A larger ligand breaks down only by the one or two routes that a rough search with the learned potential PET-MAD found easiest, and takes H in one order. That choice matters: for one Ru precursor, adding other cycles' carbon fragments cut the growth 7 to 600 times, and the precursor's own deposition thousands of times.", "rates": "Harmonic transition-state theory, on the adsorbates' own modes less a saddle's lowest, with those under 50 cm⁻¹ raised to that, and ideal gases with their full entropy. There's no tunnelling, and equivalent paths count once. Diffusion and a molecule's landing in its adsorbed state are assumed to have no barrier. An atom joins or leaves a solid, with no barrier, as a bare adatom. On a flat face a lone one usually lies well above the solid, so the last ligand may leave more easily at a real step or island. A metal atom can also do so with one of the face's O, as at a kink, and in a further run with one halogen. Either can give etching, which may or may not be real. Where DFT's layers of a compound film's own elements, or of Al or Zn, gather into islands, atoms also pass straight between those and the solids, which can speed etching as well as growth, though a step's values are a lone adatom's. Other atoms first have to leave theirs.", "simulation": "Our own mean-field rate equations, with 15 sites a nm² and nothing fitted to measurements, ran from the clean face for up to 100 cycles. Residues can go on building up for thousands, so even a growth that isn't marked as still changing may later fall, or stop. By-products never return, one with a metal, Si or B but no C or H leaves no faster than its vapour pressure in that functional allows (where it isn't also a reactant, and the calculated solids and 100 Pa of O2 can make it up; RPBE's is often many powers of ten above the others', and can give false etching), and the face keeps its structure. In a cycle, residues stay on top and block the face, and a solid that their chemical potentials favour is only noted. The precursor was also run by itself, on the steps that all its cycles on this face share, and once more with its metal's carbides, nitrides, oxides and phosphides free to grow and one atomic layer of the film within reach. Any carbon of its own can also become graphite, with no barrier, in a third such run, and in no other. In those three its own O, and its N except on a nitride, are crowded as its other fragments are. No other solid has a surface of its own, so the model can miss the growth of an oxide that ends a real window. The cycles ended sooner only where they repeated exactly, or were very slow to integrate. Any others are marked as still changing if their deposit varied by over 5% plus 0.005 atoms a nm² in the last 30, unless they swing. A swing's mean can depend on the time steps. Bare foreign adatoms that are under 1e-20 a site name no solid, unless the face also holds islands of them, or bare carbon chains.", "crowding": "A fragment's binding weakens as in DFT's layers of it, or of one with the same two or more atoms other than H, and steeply beyond the densest, which a small cell can make too sharp for a large ligand. Any other, and NH3, is raised by the layer's spreading pressure times its van der Waals footprint, and if it's volatile by at most its binding. Any attraction in DFT's layers is left out, unless single atoms gather into islands. A gas with a calculated vapour pressure counts as volatile above 1e-4 Pa, a sharp switch that can itself start or stop the growth. Only this cycle's own layers lend their curves, so another cycle on this face may crowd the same fragment differently. A molecule that may lie on top of the layer takes almost no room, so one that evaporates slowly can pile up past a layer. A metal complex's saddle is raised as its reactants are, and any other by the mean of its two sides. There are no hydrogen bonds between unlike species, so NH3 and H2O are hindered too much. In 5678 of our rev-vdW-DF2 calculations of a fragment or a saddle in a layer of another, made after this rule was chosen, the mean rise was 0.52 eV, and 0.80 eV by this rule, whose mean error was 0.50 eV (77% of the rises' mean size). 40% of those layers were of O, CO, Cl or F, and 75% on pure metals. A full layer can jam, since a step's products need their whole size in it, which can give a false lack of growth. Growth can be very sensitive to those sizes: making one residue 7% smaller cut one cycle's a hundredfold, and giving fragments that differ only in H their own sizes, in place of one, moved some onsets by over 200 K, in several functionals alike. The model also assumes that H crowds only H, that bare metal atoms crowd only each other, that a co-reactant's own O, N, halogen, Si, B, Al or Zn species crowd only each other (but for O beside a halide or oxide precursor), and that all the rest crowd each other. In DFT's layers those groups do crowd each other. The assumption stands in for a real layer's defects and for reactions on top of it, so the groups' amounts can add up to more than a real face holds. One further run has a single group. Where a layer was calculated in two cells, and its lone fragment binds more strongly in the wider one than in the narrower, that gain is left out, as is any smaller repulsion."}, "checks_against_measurements": ["This model missed our pass mark against published processes (70% of each outcome right, and temperatures within 50 K, better than guessing their median and 75% in order). So did an earlier version, whose cases guided its changes. It ran at its own doses, on flat faces, and is fitted to no case, but wasn't built blind to any. Growth counted, self-limited or not, at any temperature that the paper tried, unless one foreign solid stayed favoured. The figures are rev-vdW-DF2's. Its new cases are too few for a pass. Of 6 processes that grew the metal, it grew it in 3, but all of those are just old cases with one more dose. In 6 that grew an oxide or a nitride, it grew no metal, but nothing else either. For 7 precursors, its temperatures of decomposition were a mean 219 K from the published ones (42% of the absolute temperature; +162 K with its sign), or 120 K (23%; +40 K) if their carbon can become graphite, against 85 K for guessing their median. Many of the published ones are only upper bounds, and one is disputed. On the old cases, which are no test of the changes, it grew the metal in 19 of the 24 that did (RPBE in 4, and rev-vdW-DF2 in 2 if every adsorbate crowds every other), and wrongly in 3 of the 11 that didn't. It was off by 78 K (16%; +58 K) in 18 lowest reported temperatures of growth, against 47 K for guessing, and by 267 K (50%; +255 K) in 8 of decomposition, or 126 K (24%; +37 K) with graphite, against 86 K. Temperatures outside 50 to 650 °C count as those ends, and without graphite 9 of the 15 precursors didn't decompose below 650 °C. Most of the processes that grew the metal burn the ligands of Ru, Rh or Ir, and none confirms the model's growth from a chloride, or of a silicide or an aluminide.", "Against the tabulated enthalpies of 26 whole reactions of 12 precursors (halides, carbonyls and RuO₄), for each molecule of precursor, the mean absolute error was 1.57 eV (47% of the mean size) in rev-vdW-DF2, 1.59 (47%) in r²SCAN+rVV10, 1.94 (57%) in optB88-vdW and 1.76 (52%) in RPBE. Every one was too far uphill in every method, so the methods' spread doesn't show this error. VASP repeated three of them in all but RPBE, and was a further 0.05 to 0.36 eV uphill (2% to 13% of the error). In rev-vdW-DF2, 93 differences between them of over 0.3 eV (5.1 on average) were 15% off, and 95% had the right sign. So rev-vdW-DF2 missed our pass mark (0.5 eV and 15%). For 3 that burn two precursors' ligands, the mean absolute error was 5.53 eV (8.9% of the mean size) in rev-vdW-DF2, 4.46 (7.1%) in r²SCAN+rVV10, 5.67 (9.1%) in optB88-vdW and 4.88 (7.8%) in RPBE. So rev-vdW-DF2 missed our pass mark (the same).", "Against 15 barriers of small molecules on Ru, Rh, Ir and NiAl, derived from measurements (three are those of functionals that match molecular beams, one of them RPBE), the mean absolute error was 0.41 eV (46% of the mean size) in rev-vdW-DF2, 0.50 (55%) in r²SCAN+rVV10, 0.35 (39%) in optB88-vdW and 0.16 (18%) in RPBE. On average rev-vdW-DF2 put the 7 from the gas 0.56 eV (77%) too low, the 5 splittings on the surface 0.29 eV (31%) too low and the 3 recombinations 0.28 eV (22%) too high. In rev-vdW-DF2, 29 differences between them of over 0.2 eV (0.87 on average) were 58% off, and 86% had the right sign. So rev-vdW-DF2 missed our pass mark (0.2 eV and 25%, with differences under 50% off and 85% right in sign). RPBE met it. Trends between faces are barely tested. No measured case had a halogen, a precursor or a large ligand, or was on Mo or a silicide.", "Against 9 binding energies of H, O and small molecules on Ru, Rh and Ir, derived from measurements, the mean absolute error was 0.33 eV (29% of the mean size) in rev-vdW-DF2, 0.49 (43%) in r²SCAN+rVV10, 0.33 (29%) in optB88-vdW and 0.29 (25%) in RPBE. In rev-vdW-DF2, all of them were too strong. RPBE's error is mostly that of NH₃ and two alkanes, which it binds too weakly or not at all. In rev-vdW-DF2, 7 differences between them of over 0.2 eV (0.61 on average) were 25% off, and 100% had the right sign. So rev-vdW-DF2 missed our pass mark (0.2 eV and 25%, with differences under 50% off and 85% right in sign). Trends between faces are barely tested. No measured case had a halogen, a precursor or a large ligand, or was on Mo or a compound."], "this_network": {"fragments": 58, "steps": {"with a saddle": 70, "with no saddle on their lowest proposed path": 1, "with an estimated top": 3, "dropped, since a fragment of theirs falls apart by itself": 1}, "layers": 10}, "how_steps_are_given": "Each functional's list is the reaction energy and the barrier (electronic, in eV), and log10 of the rate constant per second at 200, 300 and 400 °C. All are for the bare face, and count from reactants that lie apart, so crowding changes them. A rate is the constant times each reactant's coverage, and a landing's is for one site at its dose's pressure. The bonds and the prefactor are rev-vdW-DF2's, and the prefactor goes with the electronic barrier at 300 °C. The lists of fastest steps rank only scissions, chosen transfers and desorption, and not additions or most other reverse steps, which may be faster.", "cycle": {"simulation": "rev-vdW-DF2's at 350 °C", "outcome": "self-limited growth", "its last cycle's balance for each Rh atom, to two figures, without traces but with side reactions, which an endless supply of gas can make huge": "Rh(C2H4)2Cp(g) + 19000 HI(g) → Rh(s) + C2H4(g) + 9500 H2(g) + 9500 I2(g) + 7 CH4(g) + 1.4 I(g)", "doubt": "For its gases to leave at 350 °C, the model's crowding has to weaken their binding: I2's by at least 2.4 eV and I's by at least 1.5 eV. On a real face they may stay, or react in another way.", "route": "One closed route along that cycle's net flows, for one unit of Rh. Others run beside it, so its net reaction needn't be the balance. On balance this route takes up no HI.", "net": {"reaction": "Rh(C2H4)2Cp(g) + 23/2 H2(g) → Rh(s) + 9 CH4(g)", "electronic energy, and free energy at 200, 300 and 400 °C with each gas at 1 bar, in eV": {"rev-vdW-DF2": [-10.4, -7.09, -6.76, -6.38], "r²SCAN+rVV10": [-11.52, -8.21, -7.87, -7.5], "optB88-vdW": [-10.36, -7.05, -6.72, -6.34], "RPBE": [-11.36, -8.05, -7.71, -7.34]}, "agreement": "The functionals agree on the sign at 300 °C, where they differ by up to 1.15 eV, or 16% of its mean size.", "by_other_methods": {"about": "Enthalpy at 298 K, partly from measurement. The gases and the solid's free atoms are in each method, in Gaussians, with rev-vdW-DF2's vibrations. The atoms condense by their elements' measured enthalpies of sublimation (CRC Handbook, 2000), and a compound forms from its elements in rev-vdW-DF2. It has no spin–orbit coupling, whose lowering of a heavy atom would put deposition further downhill. No rate or simulation uses it. Against the tabulated enthalpies of 12 reductions of gaseous halides and oxides by H₂, the mean absolute error was 0.46 eV (20% of the mean size) in ωB97M-V, 0.55 (23%) in ωB97M(2) and 0.35 (15%) in CCSD(T). So ωB97M-V missed our pass mark (0.5 eV and 15%). On the 26 reactions by which the slabs' methods were checked, the mean absolute error was 0.72 eV (21% of the mean size) in ωB97M-V, 0.85 (25%) in ωB97M(2) and 0.32 (9.4%) in CCSD(T). On the 3 that burn ligands, the mean absolute error was 1.68 eV (2.7% of the mean size) in ωB97M-V, 1.68 (2.7%) in ωB97M(2) and 0.32 (2.1%) in CCSD(T) (on the 1 that gave a value). No scored case had Rh or Ir.", "enthalpy_at_25_°C_eV": {"CCSD(T)": -9.34, "ωB97M-V": -10.12, "ωB97M(2)": -9.44}}}, "doses": [{"dose": "Rh(C2H4)2Cp", "sum": "Rh(C2H4)2Cp(g) → Rh(s) + CCHCHCHC* + CCHCHC* + 4 H2(g)", "steps": [{"step": "Rh(C2H4)2Cp(g) → Rh(C2H4)2(Cp)*", "rev-vdW-DF2": [-1.41, 0.0, 3.7, 3.7, 3.7], "r²SCAN+rVV10": [-1.77, 0.0, 3.7, 3.7, 3.7], "optB88-vdW": [-1.38, 0.0, 3.7, 3.7, 3.7], "RPBE": [0.27, 0.27, -3.8, -3.2, -2.7]}, {"step": "Rh(C2H4)2(Cp)* → Rh(C2H4)2* + (Cp)*", "note": "Its top isn't a converged saddle, but is held where a learned potential's was.", "rev-vdW-DF2": [-1.89, 0.54, 8.0, 8.9, 9.6], "r²SCAN+rVV10": [-2.1, 0.61, 7.2, 8.3, 9.0], "optB88-vdW": [-1.87, 0.51, 8.3, 9.2, 9.8], "RPBE": [-1.26, 0.46, 8.8, 9.6, 10.2], "log10_prefactor": 13.7}, {"step": "Rh(C2H4)2* → Rh(C2H4)* + C2H4*", "rev-vdW-DF2": [-0.11, 0.09, 11.3, 11.4, 11.5], "r²SCAN+rVV10": [-0.08, 0.11, 11.2, 11.4, 11.5], "optB88-vdW": [-0.11, 0.11, 11.2, 11.3, 11.4], "RPBE": [-0.23, 0.16, 10.7, 10.9, 11.1], "bonds_at_the_saddle": "Rh–C 2.60 Å", "log10_prefactor": 12.3}, {"step": "(Cp)* → CHCHCHCHCH*", "rev-vdW-DF2": [0.36, 1.14, 1.6, 3.6, 5.0], "r²SCAN+rVV10": [0.31, 1.17, 1.3, 3.3, 4.8], "optB88-vdW": [0.44, 1.2, 0.9, 3.0, 4.5], "RPBE": [0.47, 1.23, 0.6, 2.8, 4.3], "bonds_at_the_saddle": "C–C 1.99 Å", "log10_prefactor": 13.6}, {"step": "CHCHCHCHCH* → CHCHCHCHC* + H*", "rev-vdW-DF2": [-0.25, 0.33, 10.6, 11.1, 11.4], "r²SCAN+rVV10": [-0.31, 0.31, 10.8, 11.2, 11.5], "optB88-vdW": [-0.2, 0.38, 10.0, 10.6, 11.0], "RPBE": [-0.22, 0.37, 10.2, 10.7, 11.1], "bonds_at_the_saddle": "C–H 1.57 Å", "log10_prefactor": 13.9}, {"step": "CHCHCHCHC* → CCHCHCHC* + H*", "rev-vdW-DF2": [-0.23, 0.39, 10.6, 11.1, 11.6], "r²SCAN+rVV10": [-0.3, 0.35, 11.0, 11.5, 11.9], "optB88-vdW": [-0.21, 0.42, 10.2, 10.8, 11.3], "RPBE": [-0.27, 0.37, 10.8, 11.3, 11.7], "bonds_at_the_saddle": "C–H 1.50 Å", "log10_prefactor": 14.5}, {"step": "Rh(C2H4)* → Rh* + C2H4*", "rev-vdW-DF2": [0.35, 0.52, 6.8, 7.7, 8.4], "r²SCAN+rVV10": [0.32, 0.46, 7.4, 8.2, 8.8], "optB88-vdW": [0.35, 0.52, 6.7, 7.7, 8.3], "RPBE": [0.61, 0.83, 3.4, 4.9, 6.0], "bonds_at_the_saddle": "Rh–C 2.78 Å", "log10_prefactor": 12.3}, {"step": "C2H4* → CH2CH* + H*", "times": "2", "rev-vdW-DF2": [-0.07, 0.45, 9.0, 9.5, 9.9], "r²SCAN+rVV10": [-0.17, 0.44, 9.0, 9.6, 10.0], "optB88-vdW": [0.08, 0.56, 7.8, 8.6, 9.1], "RPBE": [0.13, 0.62, 7.2, 8.1, 8.7], "bonds_at_the_saddle": "C–H 1.61 Å", "log10_prefactor": 13.5}, {"step": "CH2CH* → C2H2* + H*", "times": "2", "rev-vdW-DF2": [-0.42, 0.22, 11.4, 11.7, 11.9], "r²SCAN+rVV10": [-0.46, 0.21, 11.4, 11.7, 11.9], "optB88-vdW": [-0.37, 0.27, 10.8, 11.2, 11.5], "RPBE": [-0.35, 0.28, 10.8, 11.1, 11.4], "bonds_at_the_saddle": "C–H 1.50 Å", "log10_prefactor": 13.6}, {"step": "C2H2* → 2 CH*", "rev-vdW-DF2": [-0.46, 0.68, 6.0, 7.1, 8.0], "r²SCAN+rVV10": [-0.57, 0.65, 6.3, 7.4, 8.2], "optB88-vdW": [-0.4, 0.73, 5.4, 6.7, 7.6], "RPBE": [-0.4, 0.72, 5.5, 6.8, 7.7], "bonds_at_the_saddle": "C–C 2.31 Å", "log10_prefactor": 13.1}, {"step": "C2H2* → CHC* + H*", "rev-vdW-DF2": [0.27, 0.97, 4.6, 6.2, 7.3], "r²SCAN+rVV10": [0.17, 0.93, 5.1, 6.6, 7.7], "optB88-vdW": [0.4, 1.09, 3.3, 5.1, 6.4], "RPBE": [0.39, 1.09, 3.3, 5.1, 6.4], "bonds_at_the_saddle": "C–H 1.61 Å", "log10_prefactor": 14.7}, {"step": "CHC* + CH* → CHCHC*", "rev-vdW-DF2": [0.07, 1.21, 0.1, 2.3, 3.9], "r²SCAN+rVV10": [0.16, 1.35, -1.4, 1.2, 2.9], "optB88-vdW": [0.0, 1.17, 0.5, 2.7, 4.2], "RPBE": [0.01, 1.19, 0.3, 2.5, 4.1], "bonds_at_the_saddle": "C–C 2.00 Å", "log10_prefactor": 13.0}, {"step": "CHCHC* + CH* → CHCHCHC*", "rev-vdW-DF2": [0.0, 0.92, 3.0, 4.7, 5.9], "r²SCAN+rVV10": [0.09, 1.05, 1.6, 3.6, 5.0], "optB88-vdW": [0.0, 0.94, 2.7, 4.5, 5.7], "RPBE": [0.01, 0.95, 2.7, 4.5, 5.7], "bonds_at_the_saddle": "C–C 1.94 Å", "log10_prefactor": 12.8}, {"step": "CHCHCHC* → CCHCHC* + H*", "rev-vdW-DF2": [-0.25, 0.33, 10.8, 11.2, 11.5], "r²SCAN+rVV10": [-0.31, 0.3, 11.0, 11.4, 11.7], "optB88-vdW": [-0.21, 0.38, 10.2, 10.7, 11.1], "RPBE": [-0.23, 0.36, 10.4, 10.9, 11.3], "bonds_at_the_saddle": "C–H 1.57 Å", "log10_prefactor": 14.1}, {"step": "2 H* → H2*, with no saddle by assumption", "times": "4", "note": "Many starts of H2* fell apart as they relaxed on the learned potential PET-MAD, so the simulation lets it split and rejoin with no saddle, beside any path that has one. DFT didn't test that.", "reaction_energy_eV": {"rev-vdW-DF2": 0.57, "r²SCAN+rVV10": 0.62, "optB88-vdW": 0.53, "RPBE": 0.53}}, {"step": "H2* → H2(g)", "times": "4", "rev-vdW-DF2": [0.47, 0.47, 9.4, 10.2, 10.7], "r²SCAN+rVV10": [0.65, 0.65, 7.4, 8.6, 9.3], "optB88-vdW": [0.39, 0.39, 10.3, 10.9, 11.3], "RPBE": [0.22, 0.22, 12.0, 12.3, 12.6], "log10_prefactor": 14.3}, {"step": "Rh* → Rh(s)", "reaction_energy_eV": {"rev-vdW-DF2": -1.55, "r²SCAN+rVV10": -1.62, "optB88-vdW": -1.47, "RPBE": -1.36}}]}, {"dose": "H2", "sum": "CCHCHCHC* + CCHCHC* + 31/2 H2(g) → 9 CH4(g)", "steps": [{"step": "H2(g) → H2*", "times": "31/2", "rev-vdW-DF2": [-0.47, 0.0, 5.8, 5.7, 5.7], "r²SCAN+rVV10": [-0.65, 0.0, 5.8, 5.7, 5.7], "optB88-vdW": [-0.39, 0.0, 5.8, 5.7, 5.7], "RPBE": [-0.22, 0.0, 5.8, 5.7, 5.7]}, {"step": "H2* → 2 H*", "times": "31/2", "rev-vdW-DF2": [-0.57, 0.02, 13.0, 13.1, 13.1], "r²SCAN+rVV10": [-0.62, 0.01, 13.0, 13.1, 13.1], "optB88-vdW": [-0.53, 0.04, 13.0, 13.1, 13.1], "RPBE": [-0.53, 0.03, 13.0, 13.1, 13.1], "bonds_at_the_saddle": "H–H 1.17 Å", "log10_prefactor": 13.3}, {"step": "CCHCHCHC* + H* → CHCHCHCHC*", "rev-vdW-DF2": [0.23, 0.62, 6.4, 7.6, 8.4], "r²SCAN+rVV10": [0.3, 0.65, 6.1, 7.3, 8.2], "optB88-vdW": [0.21, 0.63, 6.3, 7.5, 8.3], "RPBE": [0.27, 0.64, 6.2, 7.4, 8.3], "bonds_at_the_saddle": "C–H 1.50 Å", "log10_prefactor": 13.0}, {"step": "CHCHCHCHC* → CHCHCHC* + CH*", "rev-vdW-DF2": [0.06, 1.15, 1.6, 3.7, 5.1], "r²SCAN+rVV10": [-0.03, 1.19, 1.2, 3.3, 4.8], "optB88-vdW": [0.15, 1.14, 1.7, 3.7, 5.2], "RPBE": [0.12, 1.09, 2.3, 4.2, 5.6], "bonds_at_the_saddle": "C–C 1.96 Å", "log10_prefactor": 13.8}, {"step": "CCHCHC* + H* → CHCHCHC*", "rev-vdW-DF2": [0.25, 0.58, 7.1, 8.2, 9.0], "r²SCAN+rVV10": [0.31, 0.62, 6.7, 7.8, 8.7], "optB88-vdW": [0.21, 0.58, 7.0, 8.1, 8.9], "RPBE": [0.23, 0.59, 7.0, 8.1, 8.9], "bonds_at_the_saddle": "C–H 1.57 Å", "log10_prefactor": 13.3}, {"step": "CHCHCHC* → CHCHC* + CH*", "times": "2", "rev-vdW-DF2": [0.0, 0.92, 3.6, 5.3, 6.4], "r²SCAN+rVV10": [-0.09, 0.96, 3.2, 4.9, 6.1], "optB88-vdW": [0.0, 0.94, 3.4, 5.1, 6.3], "RPBE": [-0.01, 0.94, 3.5, 5.1, 6.3], "bonds_at_the_saddle": "C–C 1.94 Å", "log10_prefactor": 13.4}, {"step": "CHCHC* → CHC* + CH*", "times": "2", "rev-vdW-DF2": [-0.07, 1.14, 2.0, 4.1, 5.5], "r²SCAN+rVV10": [-0.16, 1.19, 1.5, 3.6, 5.1], "optB88-vdW": [0.0, 1.17, 1.7, 3.8, 5.2], "RPBE": [-0.01, 1.18, 1.6, 3.7, 5.2], "bonds_at_the_saddle": "C–C 2.00 Å", "log10_prefactor": 14.1}, {"step": "CHC* + H* → C2H2*", "times": "2", "rev-vdW-DF2": [-0.27, 0.7, 6.0, 7.3, 8.3], "r²SCAN+rVV10": [-0.17, 0.75, 5.4, 6.8, 7.8], "optB88-vdW": [-0.4, 0.7, 6.0, 7.3, 8.3], "RPBE": [-0.39, 0.7, 6.0, 7.3, 8.2], "bonds_at_the_saddle": "C–H 1.61 Å", "log10_prefactor": 13.5}, {"step": "C2H2* → 2 CH*", "times": "2", "values": "as above"}, {"step": "CH* + H* → CH2*", "times": "9", "rev-vdW-DF2": [0.59, 0.64, 6.3, 7.5, 8.4], "r²SCAN+rVV10": [0.65, 0.69, 5.7, 7.1, 8.0], "optB88-vdW": [0.56, 0.64, 6.3, 7.6, 8.4], "RPBE": [0.55, 0.62, 6.6, 7.8, 8.6], "bonds_at_the_saddle": "C–H 1.44 Å", "log10_prefactor": 13.2}, {"step": "CH2* + H* → CH3*", "times": "9", "rev-vdW-DF2": [0.18, 0.59, 6.7, 7.9, 8.7], "r²SCAN+rVV10": [0.23, 0.64, 6.1, 7.4, 8.3], "optB88-vdW": [0.12, 0.58, 6.8, 7.9, 8.8], "RPBE": [0.14, 0.58, 6.8, 7.9, 8.8], "bonds_at_the_saddle": "C–H 1.58 Å", "log10_prefactor": 13.1}, {"step": "CH3* + H* → CH4*", "times": "9", "rev-vdW-DF2": [0.05, 0.67, 6.7, 8.0, 9.0], "r²SCAN+rVV10": [0.22, 0.79, 5.3, 6.9, 8.1], "optB88-vdW": [-0.15, 0.57, 7.7, 8.9, 9.8], "RPBE": [-0.47, 0.44, 9.0, 10.0, 10.7], "bonds_at_the_saddle": "C–H 1.55 Å", "log10_prefactor": 13.9}, {"step": "CH4* → CH4(g)", "times": "9", "rev-vdW-DF2": [0.14, 0.14, 11.2, 11.3, 11.3], "r²SCAN+rVV10": [0.21, 0.21, 10.6, 10.8, 10.9], "optB88-vdW": [0.19, 0.19, 10.8, 10.9, 11.0], "RPBE": [-0.11, 0.0, 13.0, 13.1, 13.1], "log10_prefactor": 12.6}]}]}, "competing_reactions": {"fastest_steps_of_each_reactant_and_ligand": {"Rh(C2H4)2(Cp)*": [{"step": "Rh(C2H4)2(Cp)* → Rh(C2H4)2* + (Cp)*", "values": "as above"}, {"step": "Rh(C2H4)2(Cp)* → Rh(cyclo[CCHCHCHCH])(C2H4)2* + H*", "rev-vdW-DF2": [-1.73, 0.59, 7.9, 8.8, 9.4], "r²SCAN+rVV10": [-1.95, 0.61, 7.6, 8.6, 9.3], "optB88-vdW": [-1.64, 0.6, 7.7, 8.7, 9.3], "RPBE": [-0.91, 0.58, 8.0, 8.9, 9.5], "bonds_at_the_saddle": "C–H 1.56 Å", "log10_prefactor": 13.9}, {"step": "Rh(C2H4)2(Cp)* + H* → Rh(C2H4)2* + CpH*", "note": "Its top isn't a converged saddle, but is held where a learned potential's was.", "rev-vdW-DF2": [-1.26, 0.9, 3.9, 5.5, 6.7], "r²SCAN+rVV10": [-1.38, 1.0, 2.8, 4.6, 5.9], "optB88-vdW": [-1.32, 0.87, 4.2, 5.8, 6.9], "RPBE": [-0.73, 0.64, 6.6, 7.8, 8.6], "log10_prefactor": 13.5}, {"step": "Rh(C2H4)2(Cp)* → Rh(C2H4)2Cp(g)", "rev-vdW-DF2": [1.41, 1.41, 2.7, 5.2, 6.9], "r²SCAN+rVV10": [1.77, 1.77, -1.2, 2.0, 4.2], "optB88-vdW": [1.38, 1.38, 3.0, 5.5, 7.2], "RPBE": [-0.27, 0.0, 13.0, 13.1, 13.1], "log10_prefactor": 17.6}], "HI*": [{"step": "HI* → H* + I*", "note": "Its lowest proposed path had no saddle. Any further barrier is the height of a pose on that path over the lowest one.", "rev-vdW-DF2": [-2.03, 0.0, 13.0, 13.1, 13.1], "r²SCAN+rVV10": [-2.27, 0.0, 13.0, 13.1, 13.1], "optB88-vdW": [-1.93, 0.0, 13.0, 13.1, 13.1], "RPBE": [-1.83, 0.0, 13.0, 13.1, 13.1], "log10_prefactor": 13.1}, {"step": "HI* → HI(g)", "rev-vdW-DF2": [0.76, 0.76, 6.8, 8.0, 8.9], "r²SCAN+rVV10": [0.9, 0.9, 5.3, 6.9, 7.9], "optB88-vdW": [0.77, 0.77, 6.7, 8.0, 8.9], "RPBE": [0.15, 0.15, 13.0, 13.1, 13.1], "log10_prefactor": 14.7}], "H2*": [{"step": "H2* → 2 H*", "values": "as above"}, {"step": "H2* → H2(g)", "values": "as above"}], "C2H4*": [{"step": "C2H4* → CH2CH* + H*", "values": "as above"}, {"step": "C2H4* → C2H4(g)", "rev-vdW-DF2": [1.26, 1.26, 3.3, 5.4, 6.9], "r²SCAN+rVV10": [1.49, 1.49, 0.7, 3.3, 5.1], "optB88-vdW": [1.23, 1.23, 3.6, 5.7, 7.2], "RPBE": [0.51, 0.51, 11.2, 12.0, 12.5], "log10_prefactor": 16.5}, {"step": "C2H4* → 2 CH2*", "rev-vdW-DF2": [0.23, 1.23, 0.4, 2.6, 4.1], "r²SCAN+rVV10": [0.11, 1.25, 0.2, 2.4, 3.9], "optB88-vdW": [0.42, 1.32, -0.6, 1.7, 3.4], "RPBE": [0.47, 1.39, -1.3, 1.1, 2.8], "bonds_at_the_saddle": "C–C 1.97 Å", "log10_prefactor": 13.4}], "(Cp)*": [{"step": "(Cp)* → cyclo[CCHCHCHCH]* + H*", "rev-vdW-DF2": [0.69, 1.13, 2.8, 4.7, 6.0], "r²SCAN+rVV10": [0.66, 1.16, 2.6, 4.5, 5.9], "optB88-vdW": [0.74, 1.19, 2.3, 4.2, 5.6], "RPBE": [0.74, 1.19, 2.3, 4.2, 5.6], "bonds_at_the_saddle": "C–H 1.71 Å", "log10_prefactor": 14.7}, {"step": "(Cp)* → CHCHCHCHCH*", "values": "as above"}]}, "the_precursor_alone": {"about": "One dose and purge of the precursor on the clean face at 400 °C, in rev-vdW-DF2's simulation.", "gases_given_off_less_taken_up_per_nm2": {"H2(g)": 6.1, "C2H4(g)": 2.4, "Rh(C2H4)2Cp(g)": -2.3}, "left_on_each_nm2": {"CCHCHC*": 3.1, "CCHCHCHC*": 0.63, "C*": 0.25}, "one_of_its_routes": "Rh(C2H4)2Cp(g) → Rh(s) + CCHCHCHC* + 2 C2H4(g) + H2(g)", "steps": [{"step": "Rh(C2H4)2Cp(g) → Rh(C2H4)2(Cp)*", "values": "as above"}, {"step": "Rh(C2H4)2(Cp)* → Rh(cyclo[CCHCHCHCH])(C2H4)2* + H*", "values": "as above"}, {"step": "Rh(cyclo[CCHCHCHCH])(C2H4)2* → Rh(C2H4)2* + cyclo[CCHCHCHCH]*", "rev-vdW-DF2": [0.53, 0.53, 7.2, 8.2, 8.9], "r²SCAN+rVV10": [0.51, 0.61, 6.2, 7.4, 8.2], "optB88-vdW": [0.51, 0.51, 7.9, 8.8, 9.4], "RPBE": [0.4, 0.4, 8.7, 9.5, 10.0], "bonds_at_the_saddle": "Rh–C 2.85 Å", "log10_prefactor": 12.9}, {"step": "Rh(C2H4)2* → Rh(C2H4)* + C2H4*", "values": "as above"}, {"step": "cyclo[CCHCHCHCH]* → CHCHCHCHC*", "rev-vdW-DF2": [-0.57, 0.85, 4.3, 5.8, 6.9], "r²SCAN+rVV10": [-0.67, 0.87, 4.1, 5.6, 6.7], "optB88-vdW": [-0.51, 0.9, 3.8, 5.4, 6.5], "RPBE": [-0.5, 0.89, 3.9, 5.4, 6.6], "bonds_at_the_saddle": "C–C 1.98 Å", "log10_prefactor": 13.3}, {"step": "CHCHCHCHC* → CCHCHCHC* + H*", "values": "as above"}, {"step": "Rh(C2H4)* → Rh* + C2H4*", "values": "as above"}, {"step": "C2H4* → C2H4(g)", "times": "2", "values": "as above"}, {"step": "2 H* → H2*, with no saddle by assumption", "values": "as above"}, {"step": "H2* → H2(g)", "values": "as above"}, {"step": "Rh* → Rh(s)", "values": "as above"}]}, "by_thermodynamics": {"about": "Each reactant's most favourable overall reaction by itself or with the film, whatever its rate, among the calculated solids and this network's gases, by rev-vdW-DF2's free energy at 300 °C.", "Rh(C2H4)2Cp": {"reaction": "Rh(C2H4)2Cp(g) → Rh(s) + 23/4 C(s) + 13/4 CH4(g)", "electronic energy, and free energy at 200, 300 and 400 °C with each gas at 1 bar, in eV": {"rev-vdW-DF2": [-4.73, -6.01, -6.25, -6.48], "r²SCAN+rVV10": [-4.85, -6.12, -6.36, -6.59], "optB88-vdW": [-4.82, -6.1, -6.34, -6.57], "RPBE": [-3.99, -5.27, -5.51, -5.74]}, "agreement": "The functionals agree on the sign at 300 °C, where they differ by up to 0.85 eV, or 14% of its mean size."}, "HI": {"reaction": "1/3 Rh(s) + HI(g) → 1/3 RhI3(s) + 1/2 H2(g)", "electronic energy, and free energy at 200, 300 and 400 °C with each gas at 1 bar, in eV": {"rev-vdW-DF2": [-0.74, -0.26, -0.17, -0.08], "r²SCAN+rVV10": [-0.83, -0.35, -0.25, -0.16], "optB88-vdW": [-0.85, -0.37, -0.28, -0.19], "RPBE": [-0.3, 0.19, 0.28, 0.37]}, "agreement": "The functionals disagree on the sign at 300 °C, where they differ by up to 0.56 eV, or 229% of its mean size."}, "H2": "none"}, "decomposition_in_the_gas": {"method": "Single points in Gaussian bases in our DFT code, on PBE0-D3(BJ) structures, for the single steps that a search with the learned potential OrbMol-v2 found likeliest. Saddles have transition-state theory's rates, and bonds that break without one a ceiling, from rejoining at every collision. The rates are for 10 Pa of the vapour in 100 Pa of N2, and are forward ones alone, so less is lost where the products rejoin. Surfaces, chains and routes of several steps aren't counted, and can be far faster. Against 5 measured rates of silanes' and aluminium alkyls' eliminations at high pressure, the rates were off by a mean factor of 18.1 in ωB97M-V, 19.8 in PBE0-D3(BJ) and 86.0 in r²SCAN-D4. As free-energy barriers, in ωB97M-V, 8 differences between them of over 0.2 eV (0.68 on average) were 29% off, and 100% had the right sign. So ωB97M-V missed our pass mark (tenfold, with differences under 50% off and 85% right in sign). No transition metal's rate was checked, nor the slowing at low pressure. These rates aren't in the simulation.", "Rh(C2H4)2Cp": {"fastest_at_400_°C": "Rh(C2H4)2Cp → Rh(C2H4)Cp + C2H4", "log10 of a ceiling on the calculated channels' forward rate per second at 200, 300 and 400 °C": {"ωB97M-V": [0.8, 3.8, 5.6], "PBE0-D3(BJ)": [-0.7, 2.6, 4.8], "r²SCAN-D4": [-1.7, 1.7, 4.1], "ωB97M(2)": [-1.8, 1.7, 4.1], "CCSD(T)": [-0.9, 2.4, 4.7]}}, "HI": {"fastest_at_400_°C": "HI → H + I", "log10 of a ceiling on the calculated channels' forward rate per second at 200, 300 and 400 °C": {"ωB97M-V": [-24.1, -18.8, -15.0], "PBE0-D3(BJ)": [-24.3, -18.9, -15.1], "r²SCAN-D4": [-24.6, -19.2, -15.3], "ωB97M(2)": [-24.9, -19.4, -15.6], "CCSD(T)": [-25.1, -19.6, -15.7]}}, "H2": {"fastest_at_400_°C": "H2 → 2 H", "log10 of a ceiling on the calculated channels' forward rate per second at 200, 300 and 400 °C": {"ωB97M-V": [-39.8, -31.6, -25.8], "PBE0-D3(BJ)": [-38.0, -30.1, -24.5], "r²SCAN-D4": [-39.4, -31.3, -25.6], "ωB97M(2)": [-39.8, -31.6, -25.8], "CCSD(T)": [-40.2, -31.9, -26.1]}}}}, "simulated_growth": {"about": "Simulated every 25 °C. Growth is the metal's atoms a nm² in the last cycle, and counts from 0.15. It's unlimited, as in chemical vapour deposition, if it's over 30 or if a dose of the precursor by itself still deposits over a quarter as much after 200 to 1,900 s of it, on the shared steps, which lack any traps or routes that this cycle's add. That deposit may then still be changing, by tenfold or more. What one reactant deposits otherwise is named at about that share, and etching is a net loss of the metal. Such rates assume an endless supply of gas. Self-limited growth needn't be saturated, since the cycle may clear the residues that stop a reactant by itself. A window is where growth is self-limited, the metal's share of the deposit is within 9 at.% of the film's, the precursor doesn't go on depositing with its residues, and no foreign solid is named. One is named only if it's favoured at the end of every dose (in unlimited growth, of the precursor's), among the elements and the incomplete set of compounds, nearly all binary, that were calculated. The face also has to hold over one atom a nm² of each of its foreign elements, even if only in whole ligands, so a solid may be favoured within a window too. Of several, the one that gains most for each of its atoms is named, though another may be more stable. Where the cycles swing, and no solid passes that test in all of them, one that passes it in over half of them is named. All four functionals put every checked deposition from a halide, a carbonyl or RuO4 too far uphill, by about half of its enthalpy's mean size, so a lack of growth, or etching, may be false even where they agree.", "doubt": "The precursor's carbon has no sink in the model's main runs, so any that stays shuts the face, and limits the growth by assumption. A lack of deposition by the precursor alone, or a window's upper end, is therefore no sign that it's stable. In the other limit, if its carbon can also become graphite with no barrier, which may be too easy, the precursor alone first goes on depositing at 350 °C in rev-vdW-DF2. Only bare C atoms and chains become graphite, so any other fragments can jam the face, and delay that by over 100 K. At 200 °C in r²SCAN+rVV10 the cycles don't settle, but swing, and their mean is given. Such swings need the model's uniform layer, and may not be real.", "rev-vdW-DF2": {"outcomes": {"50 °C": "no growth of Rh", "75 to 200 °C": "no growth of Rh, with solid C favoured", "225 to 275 °C": "self-limited growth, with solid C favoured", "300 to 650 °C": "self-limited growth"}, "°C": [100, 150, 200, 250, 300, 350, 400], "Rh in a cycle": [0.025, 0.033, 0.12, 1.0, 2.1, 2.2, 2.3], "Rh from the precursor alone, with no sink for its carbon": [0.012, 0, 0, 0, 0, 0.0053, 0], "Rh from the precursor alone, if its residues can form solids, and its carbon graphite, with no barrier": [0.028, 0, 0, 0, 0, 0.2, 3.4], "still_changing_in_the_last_cycle": "150 °C", "C left in broken ligands by its first dose": [7.7, 14, 15, 16, 16, 16, 16], "at_200_°C_where_the_cycles_give_no_growth": {"left_on_each_nm2": {"I*": 5.6, "CCHCHC*": 3.2, "CCHCHCHC*": 0.66}, "most_limiting_step": "CHCHCHCHC* → CHCHCHC* + CH*, in the dose and purge of H2. Its barrier on the bare face is 1.15 eV. Made ten times faster both ways, it raises the growth a few cycles later from 0.12 to 0.32, the most of 26 tried that pile up no residue. Over the last 20 of 200 more cycles the mean growth is 0.32 with that haste, and 0.12 without."}}, "r²SCAN+rVV10": {"outcomes": {"50 °C": "no growth of Rh, with solid RhI3 favoured", "75 to 175 °C": "no growth of Rh", "200 to 650 °C": "self-limited growth"}, "°C": [100, 150, 200, 250, 300, 350, 400], "Rh in a cycle": [0.0086, 0.0085, 0.21, 1.6, 2.0, 2.1, 2.1], "Rh from the precursor alone, with no sink for its carbon": [0, 0.01, 0, 0, 0, 0, 0], "Rh from the precursor alone, if its residues can form solids, and its carbon graphite, with no barrier": [0, 0.0099, 0.0068, 0, 0, 0.01, 3.1], "still_changing_in_the_last_cycle": "175 °C", "where_the_layer_swings_from_cycle_to_cycle_so_that_the_last_ones'_mean_is_given": "200 °C", "C left in broken ligands by its first dose": [8.4, 13, 15, 16, 16, 16, 16], "at_175_°C_where_the_cycles_give_no_growth": {"left_on_each_nm2": {"I*": 6.9, "CHCHC*": 4.5, "CCHCHCHC*": 0.42, "H*": 0.22}, "most_limiting_step": "CHCHCHCHC* → CHCHCHC* + CH*, in the dose and purge of H2. Its barrier on the bare face is 1.19 eV. Made ten times faster both ways, it raises the growth a few cycles later from 0.017 to 0.57, the most of 23 tried that pile up no residue. Over the last 20 of 200 more cycles the mean growth is 0.57 with that haste, and 0.02 without."}}, "optB88-vdW": {"outcomes": {"50 °C": "no growth of Rh, with solid RhI3 favoured", "75 to 175 °C": "no growth of Rh, with solid C favoured", "200 to 275 °C": "self-limited growth, with solid C favoured", "300 to 650 °C": "self-limited growth"}, "°C": [100, 150, 200, 250, 300, 350, 400], "Rh in a cycle": [0.069, 0.079, 0.18, 1.0, 2.1, 2.3, 2.4], "Rh from the precursor alone, with no sink for its carbon": [0, 0, 0, 0, 0, 0.0054, 0], "Rh from the precursor alone, if its residues can form solids, and its carbon graphite, with no barrier": [0.0055, 0, 0, 0, 0, 0.11, 3.2], "C left in broken ligands by its first dose": [5.1, 13, 15, 16, 16, 16, 16], "at_175_°C_where_the_cycles_give_no_growth": {"left_on_each_nm2": {"I*": 6.8, "CCHCHC*": 2.1, "CCHCHCHC*": 1.2, "CHCHC*": 0.37}, "most_limiting_step": "None was found within a few cycles, but making CHCHCHC* → CHCHC* + CH* ten times faster both ways helps later. Over the last 20 of 200 more cycles the mean growth is 0.14 with that haste, and 0.085 without. No other step was followed so long."}}, "RPBE": {"outcomes": {"50 to 650 °C": "no growth of Rh"}, "°C": [100, 150, 200, 250, 300, 350, 400], "Rh in a cycle": [0, 0, 0, 0, 0, 0, 0], "Rh from the precursor alone, with no sink for its carbon": [0, 0, 0, 0, 0, 0, 0], "Rh from the precursor alone, if its residues can form solids, and its carbon graphite, with no barrier": [0, 0, 0, 0, 0, 0, 0], "C left in broken ligands by its first dose": [0, 0, 0, 0, 0, 0, 0], "at_400_°C_where_the_cycles_give_no_growth": {"left_on_each_nm2": {"I*": 1.8}, "most_limiting_step": "Rh(C2H4)2(Cp)* → Rh(C2H4)2* + (Cp)*, in the dose and purge of Rh(C2H4)2Cp. Its barrier on the bare face is 0.46 eV. Made ten times faster both ways, it raises the growth a few cycles later from 8.4e-05 to 0.00071, the most of 23 tried that pile up no residue. Over the last 20 of 200 more cycles the mean growth is 0.00071 with that haste, and 8.4e-05 without."}}, "rev-vdW-DF2, if every adsorbate crowds every other": {"50 °C": "no growth of Rh", "75 to 275 °C": "no growth of Rh, with solid C favoured", "300 to 325 °C": "self-limited growth, with solid C favoured", "350 to 650 °C": "self-limited growth"}, "rev-vdW-DF2, if a metal atom can join or leave the film with one halogen, as at a kink": {"50 °C": "no growth of Rh", "75 to 200 °C": "no growth of Rh, with solid C favoured", "225 to 275 °C": "self-limited growth, with solid C favoured", "300 to 650 °C": "self-limited growth"}}, "one_simulated_cycle": {"about": "Cycle 3 of rev-vdW-DF2's simulation at 350 °C, on each nm². Only the largest amounts are given.", "doses": [{"dose": "Rh(C2H4)2Cp", "gases_given_off_less_taken_up": {"H2(g)": 5.8, "Rh(C2H4)2Cp(g)": -2.2, "C2H4(g)": 1.9}, "left_after_its_purge": {"I*": 4.3, "CCHCHCHC*": 2.0, "CCHCHC*": 1.4}}, {"dose": "HI", "gases_given_off_less_taken_up": {"HI(g)": -41000, "H2(g)": 21000, "I2(g)": 21000, "I(g)": 3.1}, "left_after_its_purge": {"I*": 6.6, "CCHCHC*": 2.7, "CCHCHCHC*": 0.92, "C*": 0.18}}, {"dose": "H2", "gases_given_off_less_taken_up": {"H2(g)": -28, "CH4(g)": 15, "HI(g)": 2.4, "C2H4(g)": 0.31}, "left_after_its_purge": {"I*": 4.3}}]}, "simulated_window_up_to_400_°C": {"rev-vdW-DF2": "300 to 400 °C", "r²SCAN+rVV10": "200 to 400 °C", "optB88-vdW": "300 to 400 °C", "RPBE": "none", "agreement": "The functionals disagree on whether there is one.", "rev-vdW-DF2, if every adsorbate crowds every other": "350 to 400 °C", "rev-vdW-DF2, if a metal atom can join or leave the film with one halogen, as at a kink": "300 to 400 °C", "what the precursor's own deposition leaves of each window if its carbon can also become graphite with no barrier": {"rev-vdW-DF2": "300 to 350 °C", "r²SCAN+rVV10": "200 to 375 °C", "optB88-vdW": "300 to 350 °C"}, "caveat": "Within rev-vdW-DF2's window, a long dose of the precursor by itself favours solid C. It might go on decomposing on that solid, which the model can't show, so a real window may end far lower.", "solids_within_a_cycle": "At 350 °C rev-vdW-DF2 favours solid C after Rh(C2H4)2Cp, by 0.92 eV an atom; and C after HI, by 0.52 eV an atom. The model keeps such atoms on top, for another dose to remove, so a real film may be less pure, or that solid.", "self-limited growth, without the window's other conditions": {"rev-vdW-DF2": "225 to 400 °C", "r²SCAN+rVV10": "200 to 400 °C", "optB88-vdW": "200 to 400 °C", "RPBE": "none"}}}